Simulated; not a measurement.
{"formula": "Pt2SbS4", "space_group": "I4_1/a", "property": "Mössbauer parameters", "of": {"nucleus": "121Sb"}, "method": {"name": "r²SCAN", "program": "dft", "known_error": "In our tests its isomer shifts missed 16 measured ones by 0.5 mm/s on average, and its quadrupole couplings missed 83 measured ones of various elements, three of them Sb's, by 10% in the median."}, "notes": ["The parameters are for atoms at rest. Velocities are for the γ ray of 37.13 keV. The coupling is eQVzz, for the ground level's tabulated quadrupole moment Q of −543 mb (Stone, IAEA, INDC(NDS)-0833, 2021).", "The isomer shift is against InSb, from the density at the nucleus by a straight line that is fitted to the measured shifts of 16 sites. In our tests that line put InSb itself at +0.47 mm/s, and not at zero. How well it ranks similar crystals hasn't been tested.", "Spin–orbit coupling is left out, which can move the gradients at and beside Pt and Sb. In our tests it moved some heavy elements' by next to nothing, and Bi's in Bi₂Se₃ by over half."], "structure": {"origin_choice": 2, "cell": {"a": 6.744, "c": 11.837}, "sites": [["Pt", "8c", 0, 0, 0], ["Sb", "4b", 0, 0.25, 0.625], ["S", "16f", 0.1526, 0.0484, 0.8262]], "relaxed_in": "r²SCAN", "starting_structure": "a calculated one from the Alexandria database"}, "values": {"sites": {"Sb": {"isomer_shift_mm_per_s": -6.07, "quadrupole_coupling_mm_per_s": -5.71, "Vzz_1e21_V_per_m2": 13.0, "asymmetry": 0, "Vzz_axis": "along c"}}}, "ground_state": {"method": "r²SCAN", "program": "dft", "energy_above_hull_meV_per_atom": 61, "magnetic_order": "none"}, "notes_on_the_results": {"notes": ["By Löwdin's projections, Sb's valence shell holds 1.85 s and 2.36 p electrons, of which the p orbital along the axis of Vzz holds 0.74 electrons, and the two across it 0.81 each on average. These counts move charge from anions to cations, so they compare only between sites with like neighbours, and to about 0.03 electron. In our tests an imbalance of under 0.2 electron followed the gradient poorly. In a few test crystals an s electron was worth about −19 mm/s of shift, and a p electron +1."]}, "run_times": {"this_property": ["r²SCAN single point with electric field gradients, 2 runs (14 atoms): 9 s (432 k-points) and 12 s (800 k-points) on 16 vCPUs.", "r²SCAN single point (14 atoms, 432 k-points): 13 s on 16 vCPUs (AMD EPYC).", "Together these used 9.1 vCPU-minutes."]}}